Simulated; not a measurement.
{"series": "Grain boundaries in V (bcc): symmetric tilt about [11-2]", "what_changes": "the tilt angle, which is 0° on (1-10)", "about": "These values are gathered from the members' own records, and the series may have further members that aren't given here. A pair of members is compared in the methods that have both. The methods disagree on it if two put it in opposite orders, each by more than any stated margin, and it's otherwise too close to tell if one is within that margin. Signs are counted likewise. A percentage is null where the mean size is within the margin. Agreement between methods doesn't show that they're right.", "quantities": [{"quantity": "the boundary's energy, in J/m²"}, {"quantity": "the work of separation, in J/m²"}, {"quantity": "the excess volume, in Å³/Å²", "methods_and_checks": ["DFT at 0 K in the DFT code, on the lowest form that a search with potentials found, but for any that was set aside. The parted faces keep the boundary's repeat, with no larger reconstruction, and may keep part of the boundary. This sort missed its lab check, of clean boundaries in metals. The median of three of our higher-energy boundaries stood for a polycrystal. The energies were measured hot, and ours are at 0 K. Works of separation are unchecked."]}]}